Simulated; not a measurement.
{"formula": "K4NdDy3Te8", "space_group": "R-3m", "property": "relaxed structure and formation energy", "method": {"name": "r²SCAN+rVV10", "program": "our DFT code"}, "notes": ["A learned potential took the relaxation's first steps, and DFT finished it. No distortion of lower symmetry was looked for, except any that an order of spins or orbitals brings, so the crystal may be unstable against one.", "The values with spin–orbit coupling rest on a further run, with no atom moved. All the others leave it out. In our tests on six compounds, our DFT code and VASP differed by 0.01 eV per atom on average in the coupling's effect on the formation energy.", "The hull is built from a list of measured and predicted phases of these elements, in the same method. Most of those were relaxed by a learned potential and then loosely by DFT, which in a few left the potential's cell as it was.", "A label such as K1 counts that element's sites, in the structure's order.", "The formation energy is relative to bcc K, double hcp Nd, hcp Dy (taken without spin, though weak 5d moments would lower that metal by about 20 meV per atom in r²SCAN with 4f frozen) and trigonal Te.", "Our list of phases has no other structure of this formula, so none was compared.", "Nd and Dy are calculated as trivalent, with their 4f electrons held in the core, so those moments and levels are left out. Their PAW files are pslibrary's, regenerated with an added f projector that was set by agreement with VASP.", "Holding 4f in the core leaves false steps in formation energy from one lanthanide to the next. The energy above the hull mostly cancels these steps. A frozen 4f shell overstates the lanthanides' contraction. In our r²SCAN tests against measured cells, insulators' volumes were typically 2% too large with Pr or Nd and 1 to 2% too small with Dy to Tm, against 0.5% too large with Y, La or Lu.", "The gap in r²SCAN+rVV10 is typically 20 to 30% too narrow, by our tests.", "With spin–orbit coupling a gap in r²SCAN+rVV10 is usually too narrow, so it needn't be nearer the real one than the gap without.", "Its values with spin–orbit coupling are our DFT code's without it, plus the changes that VASP finds in r²SCAN, since our DFT code can't add it with our PAW files that hold 4f electrons in the core."], "caution": "Some of these results are doubtful; see the notes after them.", "structure": {"cell": {"a": 8.97, "c": 24.311}, "sites": [["K", "3a", 0, 0, 0], ["K", "9e", 0.5, 0, 0], ["Nd", "3b", 0, 0, 0.5], ["Dy", "9d", 0.5, 0, 0.5], ["Te", "6c", 0, 0, 0.2368], ["Te", "18h", 0.1632, 0.8368, 0.0953]], "relaxed_in": "r²SCAN+rVV10", "before_relaxation": {"source": "a calculated one from the Alexandria database", "space_group": "R-3m", "cell": {"a": 9.052, "c": 24.75}, "sites": [["K", "3a", 0, 0, 0], ["K", "9e", 0.5, 0, 0], ["Nd", "3b", 0, 0, 0.5], ["Dy", "9d", 0.5, 0, 0.5], ["Te", "6c", 0, 0, 0.2358], ["Te", "18h", 0.1633, 0.8367, 0.0964]]}}, "values": {"formation_energy_eV_per_atom": -1.658, "energy_above_hull_meV_per_atom": 2, "band_gap_eV": 1.52, "density_g_per_cm3": 5.32, "volume_Å3_per_atom": 35.29, "magnetic_order_without_4f_moments": "none", "formation_energy_with_spin_orbit_eV_per_atom": -1.644, "band_gap_with_spin_orbit_eV": 1.22, "dimensions_of_bonding": 3, "is_polar": false, "nearest_neighbours_Å": {"Dy–Te": 3.09, "Nd–Te": 3.16, "K–Te": 3.44}, "neighbours": {"K1": "6 Te at 3.44 Å [KTe₆ octahedron, angles 79 to 101°]", "K2": "6 Te at 3.50 Å [KTe₆ octahedron, angles 80 to 100°]", "Nd": "6 Te at 3.16 Å [NdTe₆ octahedron]", "Dy": "6 Te (4 at 3.09 and 2 at 3.10 Å) [DyTe₆ octahedron]", "Te1": "3 Dy at 3.10 Å and 3 K at 3.50 Å", "Te2": "2 Dy at 3.09 Å, 1 Nd at 3.16 Å and 3 K (1 at 3.44 and 2 at 3.50 Å)"}, "lowest_mixture_of_other_formulas": [{"formula": "KDyTe2", "space_group": "R-3m", "share_of_atoms": 0.75, "formation_energy_eV_per_atom": -1.656, "structure_is_by_analogy": true}, {"formula": "KNdTe2", "space_group": "R-3m", "share_of_atoms": 0.25, "formation_energy_eV_per_atom": -1.675, "structure_is_from": "the Materials Project"}], "energy_above_that_mixture_meV_per_atom": 2}, "notes_on_the_results": {"notes": ["Through its 6 Te, Nd shares edges with 6 Dy. Through its 6 Te, Dy shares edges with 2 Nd and 4 Dy. That count leaves out K.", "No moments survive from a start with parallel spins.", "Whether the band gap is direct is left open, since the calculated cell is nearly 4 copies of a smaller one, whose bands it folds together.", "In VASP's r²SCAN, the gap with spin–orbit coupling is 1.26 eV, against 1.56 eV without it. Its band edges weren't searched for again with spin–orbit coupling, so its gap with that may be too wide."], "on_the_method": {"known_error": "On compounds with a large volume per atom in our tests, it missed measured formation enthalpies by 0.06 eV per atom and volumes by 1.7% on average. Its competing phases and elements may have used any of our builds. Put on one zero, their energies agreed within 0.13 meV per atom in nine of ten, but about one magnetic run in fifty ended in another state."}}, "run_times": {"relaxation_and_ground_state": ["The learned potential PET-OMat, first guess at the structure, which DFT may not use (16 atoms): 7 s on 4 vCPUs (AMD EPYC).", "Our DFT code, r²SCAN+rVV10 single point (16 atoms, 16 k-points, spin-polarised): 39 s on 4 vCPUs (Intel Xeon).", "Our DFT code, r²SCAN+rVV10 relaxation, 2 runs (16 atoms): 13 s (16 k-points, 5 steps) and 29 s (108 k-points, 2 steps) on 16 vCPUs (Intel Xeon).", "Our DFT code, r²SCAN+rVV10 single point with band energies (16 atoms, 16 k-points, bands at 28 k-points): 11 s on 16 vCPUs (AMD EPYC).", "Our DFT code, r²SCAN+rVV10 single point with band energies (16 atoms, 16 k-points, bands at 3 k-points): 12 s on 4 vCPUs (AMD EPYC)."]}}